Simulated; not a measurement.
{"formula": "Sr2ScSbO6", "space_group": "P2_1/c", "property": "Seebeck coefficient against doping and temperature", "of": {"carriers": "holes"}, "method": {"name": "Boltzmann equation at a constant relaxation time, on r²SCAN's bands with spin–orbit coupling", "program": "The DFT code and BoltzTraP2 26.3.1", "known_error": "In our only tests with gaps over 1 eV in r²SCAN, on three oxides and TiCoSb, whose gaps reach 2.2 eV, it fell short of all 14 measured coefficients, typically by a third. Our checks add no k-points between the lines that a note describes, so a value can occasionally be off by several times what they show, above all where many bands cross near an edge, as in a supercell."}, "notes": ["Each mass is that of one parabolic band with as many holes and the same conductivity or Seebeck coefficient.", "The values without an axis are for grains of all orientations side by side. In so low a symmetry the axes are the conductivity's principal ones, which are found anew at each doping and temperature.", "While one sign of carrier conducts, the coefficient depends on how the relaxation time changes with energy, and not on its length. The second set of values has scattering in proportion to the density of states, which in doped crystals missed measurements by more, nearly always falling short, and sometimes had the wrong sign.", "Doping only moves the Fermi level in the static crystal's bands, which is crude at 10²¹ per cm³. Phonon drag and polarons are left out, and whether the crystal can be so doped or so heated isn't calculated.", "The remaining notes are on the crystal's structure and ground state.", "The gap in r²SCAN is typically 20 to 30% too narrow, by our tests."], "caution": "Some of these results are doubtful; see the notes after them.", "structure": {"cell": {"a": 5.7, "b": 5.689, "c": 9.848, "beta": 125.3}, "sites": [["Sr", "4e", 0.254, 0.0167, 0.7503], ["Sc", "2a", 0, 0, 0], ["Sb", "2d", 0.5, 0, 0.5], ["O", "4e", 0.2001, 0.0074, 0.2568], ["O", "4e", 0.2641, 0.7212, 0.0296], ["O", "4e", 0.3098, 0.2333, 0.0297]], "relaxed_in": "r²SCAN", "starting_structure": "a calculated one from the Materials Project"}, "values": {"net_doping_per_cm3": [1e+18, 1e+19, 1e+20, 1e+21], "seebeck_coefficient_microvolt_per_K": {"300 K": [753, 554, 357, 166], "600 K": [822, 624, 426, 230], "900 K": [860, 662, 464, 266]}, "seebeck_coefficient_with_scattering_by_density_of_states_microvolt_per_K": {"300 K": [717, 518, 321, 134], "600 K": [790, 592, 393, 199], "900 K": [835, 636, 438, 242]}, "seebeck_coefficient_by_axis_microvolt_per_K": {"best conducting": {"300 K": [752, 554, 356, 165], "600 K": [824, 626, 427, 232], "900 K": [863, 665, 466, 269]}, "second": {"300 K": [749, 551, 353, 161], "600 K": [815, 617, 419, 222], "900 K": [852, 653, 455, 257]}, "third": {"300 K": [758, 559, 362, 172], "600 K": [829, 630, 432, 236], "900 K": [867, 669, 471, 273]}}, "conductivity_over_relaxation_time_1e18_per_ohm_m_s": {"300 K": [0.011, 0.11, 1.1, 11], "600 K": [0.0092, 0.092, 0.91, 8.8], "900 K": [0.0076, 0.076, 0.76, 7.3]}, "conductivity_over_relaxation_time_by_axis_1e18_per_ohm_m_s": {"best conducting": {"300 K": [0.012, 0.12, 1.2, 12], "600 K": [0.01, 0.1, 1.0, 9.7], "900 K": [0.0085, 0.085, 0.85, 8.2]}, "second": {"300 K": [0.012, 0.12, 1.2, 12], "600 K": [0.0096, 0.096, 0.95, 9.1], "900 K": [0.0077, 0.077, 0.76, 7.3]}, "third": {"300 K": [0.0091, 0.091, 0.91, 8.8], "600 K": [0.0078, 0.078, 0.78, 7.5], "900 K": [0.0067, 0.067, 0.66, 6.5]}}, "fermi_level_below_the_valence_band_top_eV": {"300 K": [-0.17, -0.11, -0.05, 0.03], "600 K": [-0.39, -0.27, -0.15, -0.02], "900 K": [-0.63, -0.45, -0.27, -0.08]}, "conductivity_mass_in_electron_masses": {"300 K": [2.5, 2.5, 2.5, 2.6], "600 K": [3.1, 3.1, 3.1, 3.2], "900 K": [3.7, 3.7, 3.7, 3.8]}, "seebeck_mass_in_electron_masses": {"300 K": [7.4, 7.4, 7.4, 7.1], "600 K": [6.4, 6.4, 6.4, 6.2], "900 K": [5.7, 5.7, 5.7, 5.6]}, "highest_power_factor_over_relaxation_time_1e10_W_per_m_K2_s": {"300 K": 29, "600 K": 46, "900 K": 52}, "doping_at_that_power_factor_per_cm3": {"300 K": 1e+21, "600 K": 1e+21, "900 K": 1e+21}, "seebeck_coefficient_at_that_power_factor_microvolt_per_K": {"300 K": 166, "600 K": 230, "900 K": 266}, "gap_of_these_bands_eV": 4.54}, "ground_state": {"method": "r²SCAN", "program": "dft", "energy_above_hull_meV_per_atom": 0, "magnetic_order": "none"}, "notes_on_the_results": {"notes": ["The bands have a gap of 4.54 eV, against a gap of 4.54 eV without spin–orbit coupling.", "Within 0.3 eV of their top, the valence bands have maxima at the zone-boundary point k = (0, 0, 0.5) (one valley, shared by 2 bands), at the zone-boundary point k = (0.5, 0.5, −0.5) (one valley, shared by 2 bands), at Γ (one valley, 0.09 eV lower), at Γ (one valley, 0.14 eV lower) and further off at other points. Here k is in the reciprocal axes of the conventional cell. Valleys with a barrier of under 15 meV between them count as one. Where two bands cross, the interpolation can make the crossing look like a valley.", "The sums count the calculated bands' states within 1.2 eV of the band edges, with BoltzTraP2's limit on the Fermi function's argument (fd._FD_XMAX) set to 60. For the second set, our script finds the mean squared velocity at each energy in bins of 0.005 meV, on up to eight randomly shifted k-meshes.", "BoltzTraP2 interpolated the bands from 899 k-points that symmetry leaves distinct, and misses further points near the edges by about 1 meV. The crystal's lattice planes lie up to 8.0 Å apart, so each k-point near a band edge was put on a line of 12 across the zone, at right angles to those planes. As a check, the sums were repeated with lines of half as many, and with a Fourier series that is smoother from one line to the next, each time with other random shifts. That changes the given tables of Seebeck coefficients and conductivities by 2% or less, with a coefficient's size taken as at least 86 μV/K and at most 500.", "The highest power factor is sought among the dopings of 10¹⁷ to 10²¹ per cm³ that give the coefficient the carriers' own sign, and leave the Fermi level within 0.5 eV of the gap. At 300, 600 and 900 K it is still rising at one of those limits."]}, "run_times": {"this_property": ["r²SCAN+SOC single point with band energies, 6 runs (20 atoms, 36 k-points): from 34 s (bands at 48 k-points) to 3.0 min (bands at 200 k-points) on 16 vCPUs, summing to 11 min.", "BoltzTraP2, band interpolation and Boltzmann transport, 3 runs (20 atoms, 20 bands): from 23 s to 34 s (both of those: 899 irreducible k-points) on 4 vCPUs (AMD EPYC), summing to 89 s.", "BoltzTraP2, band interpolation and search for valleys (20 atoms, 20 bands, 305 irreducible k-points): 3 s on 4 vCPUs (AMD EPYC).", "Together these used 3.1 vCPU-hours."]}}